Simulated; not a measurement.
{"material": "amorphous ZnSnO₃", "defect": "Cl in place of O", "method": "These results are calculated by density functional theory, in the hybrid HSE06 unless a key names another functional. The film is modelled by 6 periodic cells, with no surface, which were chosen from 8 for a low energy and a wide gap. First the learned potential PET-MAD-S 1.6 quenched them from the melt at about 60 K/ps, with springs to keep hot anions from pairing. r²SCAN then aged each by keeping whichever of over 100 local disturbances lowered it, and r²SCAN+rVV10 relaxed it to zero stress. Plain r²SCAN then relaxed its atoms once more. Each site is a random O atom of a cell. The film only relaxes about the defect, and isn't melted or annealed with it, so an impurity that was there during growth may be bonded otherwise. Our plane-wave PAW DFT code relaxed each charge at fixed volume and spin, first in r²SCAN (500 eV) from distorted starts and from the neighbouring charges' structures, and then in HSE06 (450 eV) from the best of those, at the k-point (¼, ¼, ¼), with Γ too for the band edges. Spin–orbit coupling and zero-point motion are left out. Charged cells have Kumagai and Oba's correction, and vertical levels that of Gake et al., both in our own code, with the film's dielectric constants from perturbation theory in r²SCAN, at Γ in one to three of its cells.", "known_error": "In our tests, mostly on vacancies, H and main-group guests in oxides and nitrides, a site's thermodynamic level in HSE06 moved by 0.05 eV in VASP at the same structures (root mean square), by 0.2 in a cell four times as large, and by 0.2 with 60% more starts, which moved a mean of six sites by 0.1. Most hardly moved, and a few by 1 eV or more. Those starts moved HSE06's vertical levels by 0.4 eV, and formation energies in both HSE06 and r²SCAN by 0.2, apart from two sites in Si₃N₄. Where we compared them, HSE06's gaps of such cells lay from about 1.5 eV under measured ones (SiO₂ and AlN) to about 1 over (Nb₂O₅), so whether a level near an edge is in a real film's gap isn't settled.", "check_against_measurements": "In HSE06, eleven vertical levels in amorphous oxides were 0.9 eV from measured absorption, photoemission and detrapping energies (root mean square), which misses our bar of 0.6, though an absorption also has the attraction that these leave out. The error in a change was 1.2 eV, against 2.1 for predicting none. HSE06's thermodynamic levels in two silicate glasses failed against redox potentials in melts: under 80% of pairs were in order, and changes were worse than predicting none. A melt compensates each charge and these cells don't, and the errors follow the defect's charge, by about 1 eV for each unit.", "definitions": "A level is the Fermi level at which two relaxed charges are equal in energy, whatever barrier lies between them. A vertical level keeps the atoms of its first charge, and has no attraction between electron and hole. Each method's edges are its own highest filled and lowest empty levels of the same cell with nothing added. They can be tail states, and they and the film's own traps can lie on the miscoordinated atoms that a fast quench leaves. U is the level at which a charge gains an electron less that at which it loses one. It is given only at sites where every carrier is on or beside the defect, so its mean needn't be the difference of the mean levels. A carrier counts as spread if under about half of it lies in a sphere of 15 atoms' volume. So small a cell can't hold a shallow, hydrogen-like state. A state with no unpaired electron is spin-restricted. Each method has its own state of each charge, which is the lowest that it found, except that one with a spread carrier has to be 0.7 eV lower to count, and one with a carrier trapped elsewhere 0.5 eV. Charges that weren't tried can be lower, as the film itself can trap further carriers. A bond is any contact within 0.45 Å of the covalent radii's sum that no third atom bridges at over 80°. Formation energies have the Fermi level at the method's own valence edge, and exchange atoms with Cl₂ molecules and O₂ molecules. They leave out what the glass itself gained, where undoing the defect shows a gain. An atom's spin or share is that in its Voronoi cell.", "charges_tried": ["+1", "0", "−1"], "site": "6 of 6", "place_angstrom": [10.21, 10.38, 8.95], "bonds_of_the_O_that_was_there_in_r2scan": "Sn at 1.98, Zn at 2.03, Sn at 2.04 Å", "the_host_cells_atoms_by_number_of_bonds_in_r2scan": {"O": {"3": 43, "4": 20}, "Sn": {"5": 6, "6": 15}, "Zn": {"4": 16, "5": 5}}, "structure_before_relaxing_made_from_the_r2scan_host": {"lattice_angstrom": [[10.931, -0.06, -0.038], [-0.057, 10.764, -0.009], [-0.039, -0.009, 11.216]], "positions_angstrom": {"O1": [8.85, 0.82, 0.41], "O2": [0.03, 9.98, 2.48], "O3": [3.78, 0.92, 6.0], "O4": [9.13, 6.54, 5.35], "O5": [6.94, 2.47, 2.72], "O6": [0.09, 7.4, 3.5], "O7": [7.5, 9.18, 10.05], "O8": [3.66, 3.14, 4.32], "O9": [6.67, 7.82, 4.94], "O10": [1.49, 5.23, 7.82], "O11": [2.49, 6.38, 4.69], "O12": [9.9, 8.09, 0.79], "O13": [5.19, 1.1, 9.05], "O14": [1.04, 8.43, 9.97], "O15": [1.39, 2.72, 6.97], "O16": [0.16, 9.62, 6.33], "O17": [8.4, 1.33, 8.66], "O18": [10.15, 7.43, 7.9], "O19": [6.67, 2.05, 6.4], "O20": [10.23, 5.59, 9.91], "O21": [7.55, 6.45, 10.49], "O22": [5.57, 5.61, 3.37], "O23": [9.93, 2.51, 2.31], "O24": [7.69, 4.59, 1.11], "O25": [5.06, 8.12, 0.39], "O26": [9.46, 3.15, 10.82], "O27": [7.79, 9.44, 2.19], "O28": [5.07, 5.14, 11.92], "O29": [5.25, 8.93, 8.5], "O30": [4.6, 8.67, 2.99], "O31": [5.09, 5.97, 9.47], "O32": [0.3, 4.28, 4.61], "O33": [3.5, 3.14, 10.13], "O34": [3.05, 5.8, 2.16], "O35": [7.09, 6.81, 7.83], "O36": [1.99, 7.91, 7.73], "O37": [4.65, 6.7, 6.61], "O38": [9.16, 1.73, 5.3], "O39": [0.8, 2.66, 9.71], "O40": [2.32, 9.14, 4.65], "O41": [3.38, 0.27, -0.01], "O42": [0.52, 0.4, 0.07], "O43": [6.07, 10.71, 4.37], "O44": [2.33, 0.14, 8.51], "O45": [4.39, 9.18, 6.18], "O46": [8.46, 4.35, 4.12], "O47": [1.25, 1.35, 3.98], "O48": [6.56, 2.66, 10.96], "O49": [4.16, 3.8, 7.36], "O50": [7.84, 9.45, 6.82], "O51": [10.45, 5.29, 1.55], "O52": [6.58, 4.74, 5.91], "O53": [3.79, 0.43, 2.8], "O54": [4.28, 2.77, 1.44], "O55": [8.44, 6.71, 2.8], "O56": [9.21, 9.49, 4.53], "O57": [6.89, 4.1, 8.69], "O58": [9.34, 4.28, 7.21], "O59": [1.84, 5.34, 10.55], "O60": [5.78, 0.16, 0.94], "O61": [2.3, 8.64, 1.45], "O62": [1.64, 3.3, 1.23], "Sn63": [4.01, 10.29, 4.56], "Sn64": [5.57, 5.25, 7.63], "Sn65": [2.43, 3.54, 8.43], "Sn66": [6.09, 7.77, 9.91], "Sn67": [9.93, 1.39, 9.9], "Sn68": [8.26, 2.65, 1.21], "Sn69": [8.15, 3.34, 5.93], "Sn70": [9.49, 8.31, 6.16], "Sn71": [0.61, 9.2, 0.56], "Sn72": [0.19, 4.24, 11.27], "Sn73": [0.83, 6.62, 9.08], "Sn74": [0.87, 9.58, 8.2], "Sn75": [7.26, 6.0, 4.41], "Sn76": [6.1, 8.25, 6.81], "Sn77": [6.52, 4.71, 10.6], "Sn78": [9.45, 8.53, 2.76], "Sn79": [2.96, 7.67, 6.04], "Sn80": [4.05, 9.67, 1.27], "Sn81": [3.22, 4.43, 0.62], "Sn82": [4.84, 1.62, 10.95], "Sn83": [10.13, 5.52, 3.56], "Zn84": [8.95, 6.29, 0.67], "Zn85": [6.49, 8.99, 3.42], "Zn86": [2.28, 2.12, 5.45], "Zn87": [10.54, 2.41, 4.13], "Zn88": [4.13, 10.63, 7.94], "Zn89": [0.66, 10.25, 4.46], "Zn90": [6.7, 2.13, 8.45], "Zn91": [7.51, 10.12, 0.45], "Zn92": [8.22, 10.15, 8.62], "Zn93": [5.88, 4.02, 2.28], "Zn94": [1.99, 7.36, 3.0], "Zn95": [-0.34, 0.94, 1.79], "Zn96": [8.82, 5.83, 8.37], "Zn97": [3.6, 5.01, 3.98], "Zn98": [4.89, 2.59, 5.84], "Zn99": [4.8, 6.81, 1.9], "Zn100": [5.79, 1.03, 2.75], "Zn101": [7.88, 0.27, 5.33], "Zn102": [1.96, 1.11, 10.2], "Zn103": [0.22, 4.29, 6.56], "Zn104": [2.72, 2.17, 2.69], "Cl105": [10.21, 10.38, 8.95]}}, "gap_in_hse06_ev": 2.66, "gap_in_r2scan_ev": 1.42, "levels": [{"charges": "+1/0", "above_valence_edge_in_hse06_ev": 3.06, "below_conduction_edge_in_hse06_ev": -0.4, "notes_on_hse06": ["Here it lies above the conduction edge, so charge 0 is at best metastable.", "Here a carrier lies mainly on the film's atoms beyond the defect's first neighbours at charge 0, in a trap that the film has anyway or that the defect made."]}, {"charges": "0/−1", "above_valence_edge_in_hse06_ev": 3.23, "below_conduction_edge_in_hse06_ev": -0.57, "notes_on_hse06": ["Here it lies above the conduction edge, so charge −1 is at best metastable.", "Here a carrier lies mainly on the film's atoms beyond the defect's first neighbours at charge 0, in a trap that the film has anyway or that the defect made."]}], "gained_by_the_glass_itself_in_hse06_ev": 0.42, "states_in_hse06": [{"charge": "+1", "unpaired_electrons": 0, "lowest_of_the_charges_tried_at_fermi_levels": "throughout the gap", "formation_energy_in_hse06_ev": -0.42, "formation_energy_in_r2scan_ev": 0.07, "correction_included_in_hse06_ev": 0.21, "bonds_of_the_added_Cl": "Zn at 2.40, Sn at 2.44, Sn at 2.68 Å", "unpaired_electrons_tried_in_either_method": [0], "starts": {"HSE06": 2, "r²SCAN": 7}, "largest_force_ev_per_angstrom": 0.014, "relaxed_positions_of_atoms_that_moved_over_0.15_angstrom": {"O1": [8.73, 0.77, 0.63], "O4": [9.16, 6.58, 5.5], "O7": [7.35, 9.26, 9.97], "O10": [1.54, 5.14, 8.06], "O15": [1.55, 2.76, 6.95], "O16": [0.05, 9.68, 6.19], "O17": [8.29, 1.6, 8.44], "O18": [10.0, 7.97, 7.94], "O20": [10.06, 5.85, 9.91], "O21": [7.45, 6.62, 10.59], "O23": [10.1, 2.64, 2.01], "O24": [7.85, 4.58, 0.96], "O26": [9.61, 3.21, 10.68], "O27": [7.63, 9.04, 2.01], "O29": [5.08, 8.96, 8.5], "O33": [3.62, 3.27, 10.17], "O35": [7.03, 6.99, 7.94], "O36": [1.88, 7.68, 7.62], "O38": [9.14, 1.73, 5.13], "O39": [0.97, 2.59, 9.53], "O41": [3.44, 0.24, -0.18], "O42": [0.83, 0.22, 0.33], "O44": [2.18, -0.1, 8.38], "O50": [7.67, 9.64, 6.84], "O51": [10.55, 5.38, 1.74], "O52": [6.77, 4.8, 6.06], "O56": [8.86, 9.48, 4.44], "O58": [9.68, 3.74, 7.29], "O59": [1.64, 5.18, 10.89], "O62": [1.84, 3.15, 1.36], "Sn65": [2.59, 3.47, 8.46], "Sn66": [5.92, 7.85, 9.93], "Sn67": [9.97, 2.52, 8.86], "Sn68": [8.22, 2.6, 1.03], "Sn70": [9.31, 8.48, 6.1], "Sn71": [0.67, 9.08, 0.64], "Sn72": [0.17, 3.95, 11.88], "Sn73": [0.94, 6.41, 9.43], "Sn74": [0.77, 9.28, 8.03], "Sn83": [10.14, 5.63, 3.72], "Zn87": [10.54, 2.43, 3.97], "Zn90": [6.48, 2.31, 8.33], "Zn92": [7.83, 10.48, 8.63], "Zn95": [-0.48, 0.83, 1.58], "Zn96": [8.72, 6.89, 8.98], "Zn100": [5.74, 1.17, 2.67], "Zn101": [7.77, 0.36, 5.24], "Zn102": [1.8, 0.81, 10.07], "Zn103": [0.51, 4.37, 6.49], "Cl105": [10.15, 10.64, 9.22]}}, {"charge": "0", "unpaired_electrons": 1, "carriers": "some trapped elsewhere in the film", "formation_energy_in_hse06_ev": 2.64, "bonds_of_the_added_Cl": "Zn at 2.40, Sn at 2.42, Sn at 2.83 Å", "atoms_with_most_spin": [{"atom": "Sn67", "spin": 0.35, "from_the_added_atom_angstrom": 2.8, "bonds": "O at 2.01, O at 2.05, O at 2.09, O at 2.29, Cl at 2.83 Å"}, {"atom": "O39", "spin": 0.11, "from_the_added_atom_angstrom": 3.5, "bonds": "Zn at 2.00, Sn at 2.10, Sn at 2.29, Sn at 2.42 Å"}], "unpaired_electrons_tried_in_either_method": [1], "starts": {"HSE06": 4, "r²SCAN": 22}, "largest_force_ev_per_angstrom": 0.041, "relaxed_positions_of_atoms_that_moved_over_0.15_angstrom": {"O1": [8.76, 0.7, 0.64], "O2": [-0.08, 9.91, 2.56], "O5": [7.12, 2.51, 2.58], "O7": [7.33, 9.25, 9.97], "O10": [1.59, 5.14, 8.02], "O13": [5.09, 1.16, 8.94], "O14": [1.13, 8.3, 9.98], "O16": [0.02, 9.71, 6.19], "O17": [8.28, 1.52, 8.36], "O18": [9.98, 7.96, 7.89], "O19": [6.65, 2.1, 6.23], "O20": [10.14, 5.83, 9.85], "O23": [10.16, 2.6, 1.94], "O24": [7.89, 4.56, 0.91], "O26": [9.61, 3.16, 10.6], "O27": [7.63, 8.96, 1.98], "O28": [5.23, 5.16, 11.99], "O29": [5.07, 8.93, 8.49], "O33": [3.79, 3.34, 10.17], "O35": [7.03, 6.97, 7.89], "O36": [1.86, 7.7, 7.6], "O38": [9.12, 1.74, 5.09], "O39": [1.13, 2.67, 9.77], "O41": [3.49, 0.19, -0.23], "O42": [0.93, 0.2, 0.4], "O43": [5.98, 10.84, 4.21], "O44": [2.14, -0.1, 8.38], "O50": [7.65, 9.65, 6.81], "O51": [10.6, 5.27, 1.61], "O52": [6.74, 4.82, 6.01], "O54": [4.46, 2.68, 1.45], "O56": [8.86, 9.47, 4.39], "O58": [9.59, 3.88, 7.22], "O59": [1.76, 5.2, 10.87], "O62": [1.91, 3.21, 1.42], "Sn65": [2.62, 3.48, 8.53], "Sn66": [5.95, 7.82, 9.92], "Sn67": [10.01, 2.48, 8.71], "Sn68": [8.29, 2.57, 0.95], "Sn70": [9.28, 8.5, 6.07], "Sn71": [0.71, 9.06, 0.63], "Sn72": [0.27, 3.84, 11.71], "Sn73": [1.03, 6.41, 9.41], "Sn74": [0.72, 9.29, 8.04], "Sn75": [7.34, 6.07, 4.52], "Sn81": [3.41, 4.37, 0.73], "Zn84": [9.17, 6.18, 0.51], "Zn87": [10.53, 2.41, 3.92], "Zn88": [3.98, 10.61, 7.94], "Zn90": [6.5, 2.26, 8.3], "Zn92": [7.84, 10.45, 8.63], "Zn93": [6.29, 4.2, 2.29], "Zn95": [-0.46, 0.77, 1.59], "Zn96": [8.75, 6.77, 8.86], "Zn100": [5.68, 1.29, 2.63], "Zn101": [7.72, 0.41, 5.26], "Zn102": [1.82, 0.82, 10.09], "Zn103": [0.47, 4.35, 6.49], "Cl105": [10.12, 10.5, 9.39]}}, {"charge": "−1", "unpaired_electrons": 0, "carriers": "on or beside the defect", "formation_energy_in_hse06_ev": 5.87, "formation_energy_in_r2scan_ev": 4.19, "correction_included_in_hse06_ev": 0.0, "bonds_of_the_added_Cl": "Sn at 2.58, Sn at 2.59 Å", "shortest_new_or_shortened_unbridged_contacts_between_the_films_cations": ["Sn74–Zn88 at 2.71 Å"], "other_minima": [{"uncorrected_energy_over_this_in_hse06_ev": -0.35, "unpaired_electrons": 0, "carriers": "some trapped elsewhere in the film"}], "unpaired_electrons_tried_in_either_method": [0, 2], "starts": {"HSE06": 3, "r²SCAN": 30}, "largest_force_ev_per_angstrom": 0.025, "relaxed_positions_of_atoms_that_moved_over_0.15_angstrom": {"O1": [8.71, 0.89, 0.4], "O2": [0.08, 9.98, 2.34], "O6": [0.17, 7.31, 3.36], "O7": [7.59, 9.12, 10.2], "O10": [1.42, 4.98, 8.0], "O13": [5.39, 1.01, 9.12], "O14": [0.92, 8.45, 9.89], "O15": [1.37, 2.72, 6.8], "O16": [0.95, 8.74, 6.51], "O17": [8.27, 1.18, 8.72], "O18": [10.15, 7.14, 7.9], "O24": [7.57, 4.65, 1.18], "O26": [9.26, 3.22, 10.83], "O27": [8.01, 9.64, 2.38], "O29": [5.63, 9.07, 8.43], "O30": [4.72, 8.68, 2.88], "O33": [3.66, 3.42, 10.15], "O36": [2.45, 7.45, 8.13], "O39": [0.51, 2.76, 9.77], "O40": [2.4, 9.09, 4.38], "O42": [0.29, 0.31, -0.14], "O44": [2.65, 1.41, 8.86], "O51": [10.35, 5.15, 1.58], "O56": [9.88, 9.43, 4.67], "O59": [1.72, 5.47, 10.76], "O62": [1.64, 3.15, 1.03], "Sn65": [2.49, 3.3, 8.35], "Sn67": [9.78, 1.48, 9.92], "Sn70": [9.82, 8.24, 6.29], "Sn74": [1.84, 9.48, 8.34], "Sn79": [2.8, 7.63, 6.15], "Zn88": [3.96, 11.13, 7.91], "Zn89": [0.81, 10.2, 4.27], "Zn92": [7.44, 10.19, 8.63], "Zn95": [-0.61, 0.82, 1.69], "Zn101": [7.76, 0.35, 5.59], "Zn102": [1.8, 1.5, 10.66], "Cl105": [10.6, 10.76, 7.97]}}]}